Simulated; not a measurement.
{"formula": "CrMn2CoN", "space_group": "P4/mmm", "property": "magnetic ground state among collinear orders", "method": {"name": "r²SCAN", "program": "dft", "known_error": "On metals of V to Ni other than oxides and halides in our tests, it told rightly whether a magnet has a net moment or is an antiferromagnet in 82 of 96, made strong magnets' net moments 14% too large on average, and gave moments to 13 of 22 that have no magnetic order. Its competing phases and elements may have used any of our builds. Put on one zero, their energies agreed within 0.13 meV per atom in nine of ten, but about one magnetic run in fifty ended in another state."}, "notes": ["The moments are spins alone, and a site's is that within a sphere whose radius is about 0.4 of its atom's shortest bond.", "Moments that are too large can reverse the polarisation's sign, as they do in iron.", "In our tests r²SCAN made most magnetic metals' net moments too large, a few by over half. A weak moment can be several times too large, and even a large one may not be real.", "r²SCAN's large moments on Mn made several metals' volumes over 5% too large in our tests."], "caution": "Some of these results are doubtful; see the notes after them.", "values": {"magnetic_order": "ferrimagnetic", "kind_of_order_is_decided_in_this_method": true, "net_moment_μB_per_formula_unit": 5.96, "magnetisation_T": 1.15, "site_moments_μB": {"Cr": -2.33, "Mn": 3.16, "Co": 1.95}, "spin_polarisation_at_fermi_level_percent": -30, "list_of_orders": [{"order": "the ground state's order (spins opposed in all of the Cr–Mn pairs at 2.74 Å, none of the Co–Mn pairs at 2.74 Å, none of the Mn–Mn pairs at 2.79 Å, none of the Cr–Cr pairs at 3.81 Å and none of the bridged Mn–Mn pairs at 3.95 Å)", "energy_meV_per_magnetic_atom": -94}, {"order": "spins opposed in half of the Cr–Mn pairs at 2.74 Å, half of the Co–Mn pairs at 2.74 Å, none of the Mn–Mn pairs at 2.79 Å, all of the Cr–Cr pairs at 3.81 Å and none of the bridged Mn–Mn pairs at 3.95 Å", "energy_meV_per_magnetic_atom": -54}, {"order": "spins opposed in half of the Cr–Mn pairs at 2.74 Å, half of the Co–Mn pairs at 2.74 Å, all of the Mn–Mn pairs at 2.79 Å, all of the Cr–Cr pairs at 3.81 Å and none of the bridged Mn–Mn pairs at 3.95 Å", "energy_meV_per_magnetic_atom": -26}, {"order": "Cr and Co opposed to Mn (spins opposed in all of the Cr–Mn pairs at 2.74 Å, all of the Co–Mn pairs at 2.74 Å, none of the Mn–Mn pairs at 2.79 Å, none of the Cr–Cr pairs at 3.81 Å and none of the bridged Mn–Mn pairs at 3.95 Å)", "energy_meV_per_magnetic_atom": -26}, {"order": "parallel spins", "energy_meV_per_magnetic_atom": 0}, {"order": "spins opposed in half of the Cr–Mn pairs at 2.74 Å, half of the Co–Mn pairs at 2.74 Å, half of the Mn–Mn pairs at 2.79 Å, all of the Cr–Cr pairs at 3.81 Å and all of the bridged Mn–Mn pairs at 3.95 Å", "energy_meV_per_magnetic_atom": 98}, {"order": "Co opposed to Cr and Mn (spins opposed in none of the Cr–Mn pairs at 2.74 Å, all of the Co–Mn pairs at 2.74 Å, none of the Mn–Mn pairs at 2.79 Å, none of the Cr–Cr pairs at 3.81 Å and none of the bridged Mn–Mn pairs at 3.95 Å)", "energy_meV_per_magnetic_atom": 108}]}, "structure": {"cell": {"a": 3.951, "c": 3.882}, "sites": [["Cr", "1a", 0, 0, 0], ["Mn", "2e", 0, 0.5, 0.5], ["Co", "1c", 0.5, 0.5, 0], ["N", "1b", 0, 0, 0.5]], "relaxed_in": "r²SCAN", "starting_structure": "a calculated one from the Alexandria database"}, "ground_state": {"method": "r²SCAN", "program": "dft", "energy_above_hull_meV_per_atom": 223}, "notes_on_the_results": {"notes": ["By their coarse meshes of k-points, the list's energies can be several meV off.", "The polarisation is averaged over about 0.1 eV, and is negative since it favours the minority spin.", "Spins are opposed in all of the Cr–Mn pairs at 2.77 Å and in all of the Co–Cr pairs at 2.79 Å. The pairs that N bridges at over 140° are Cr–N–Cr at 3.88 Å (180°), all parallel; and Mn–N–Mn at 3.95 Å (180°), all parallel.", "This is the lowest state found from 18 collinear starts. The list's distances and energies, per Cr or Mn or Co atom, are from rougher runs with fewer k-points, on the structure relaxed from parallel spins. With the two compared states relaxed and with the full k-points, this state lies 100 meV per Cr or Mn or Co atom below parallel spins. The list leaves out further states, from −2.3 up."]}}